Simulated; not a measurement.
{"formula": "C16H11BrO2", "space_group": "P-1", "property": "band gap", "method": {"name": "HSE06, without phonons or spin–orbit coupling, but for the values that name the coupling", "program": "dft", "known_error": ""}, "notes": ["Coordinates of k are in the reciprocal axes of the conventional cell."], "values": {"band_gap_eV": 3.53, "gap_type": "direct", "valence_top_at": "zone-boundary point k = (0, 0.5, 0)", "conduction_bottom_at": "zone-boundary point k = (0, 0.5, 0)", "least_direct_gap_eV": 3.53, "band_gap_with_spin_orbit_eV": 3.53}, "structure": {"cell": {"a": 7.406, "b": 8.113, "c": 11.174, "alpha": 90.32, "beta": 96.6, "gamma": 114.86}, "sites": [["C", "2i", 0.0648, 0.3106, 0.4005], ["C", "2i", 0.0858, 0.8325, 0.4239], ["C", "2i", 0.0987, 0.1782, 0.6296], ["C", "2i", 0.0997, 0.7669, 0.5372], ["C", "2i", 0.1173, 0.1109, 0.7533], ["C", "2i", 0.1735, 0.2544, 0.8526], ["C", "2i", 0.1848, 0.4236, 0.8438], ["C", "2i", 0.2477, 0.3193, 0.4538], ["C", "2i", 0.2379, 0.5423, 0.9496], ["C", "2i", 0.2482, 0.7191, 0.9474], ["C", "2i", 0.2683, 0.2958, 0.0685], ["C", "2i", 0.2646, 0.2534, 0.5669], ["C", "2i", 0.283, 0.4794, 0.0614], ["C", "2i", 0.3024, 0.8284, 0.0526], ["C", "2i", 0.3406, 0.5921, 0.1672], ["C", "2i", 0.3504, 0.7655, 0.1628], ["H", "2i", 0.024, 1.0019, 0.2308], ["H", "2i", 0.0508, 0.3601, 0.3116], ["H", "2i", 0.1548, 0.4689, 0.756], ["H", "2i", 0.2177, 0.8953, 0.3783], ["H", "2i", 0.2314, 0.0574, 0.7616], ["H", "2i", 0.2151, 0.7696, 0.8619], ["H", "2i", 0.3087, 0.9641, 0.0506], ["H", "2i", 0.3773, 0.3753, 0.4055], ["H", "2i", 0.3778, 0.5397, 0.2507], ["H", "2i", 0.3963, 0.8545, 0.2439], ["H", "2i", 0.4073, 0.2567, 0.6057], ["O", "2i", 0.2113, 0.191, 0.9613], ["O", "2i", 0.2994, 0.225, 0.1592], ["Br", "2i", 0.3539, 0.7893, 0.612]], "relaxed_in": "r²SCAN+rVV10", "starting_structure": "a measured one from the Crystallography Open Database"}, "ground_state": {"method": "r²SCAN+rVV10", "program": "dft", "energy_above_hull_meV_per_atom": 206, "band_gap_eV": 2.84, "magnetic_order": "none"}, "notes_on_the_results": {"notes": ["Spin–orbit coupling doesn't change the gap in r²SCAN on this structure, and so is taken not to change HSE06's."]}, "run_times": {"this_property": ["HSE06 single point with band energies (60 atoms, 18 k-points, bands at 6 k-points): 21 s on 32 vCPUs (AMD EPYC).", "r²SCAN single point, 2 runs (60 atoms): 11 s (18 k-points) and 25 s (75 k-points) on 16 vCPUs (Intel Xeon).", "r²SCAN single point with band energies, 2 runs (60 atoms, 18 k-points): 21 s (bands at 24 k-points) and 59 s (bands at 96 k-points) on 16 vCPUs (Intel Xeon).", "r²SCAN+SOC single point with band energies (60 atoms, 18 k-points, with a search for the band edges over many further k-points): 50 s on 16 vCPUs (Intel Xeon).", "Together these used 55 vCPU-minutes.", "Of these, the runs added for a study of the band edges with spin–orbit coupling (methods run: r²SCAN, r²SCAN+SOC) used 44 vCPU-minutes.", "A calculation may also rest on runs that weren't added for it."]}}